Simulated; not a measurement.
{"formula": "As4Se2S3", "space_group": "C2/c", "property": "orbital make-up of the electronic states", "method": {"name": "r²SCAN+rVV10, with Löwdin's projections of the states", "program": "our DFT code", "known_error": "In our tests on 61 crystals, our DFT code and VASP agreed within 0.05 eV on a centre and 1 point on a share nine times in ten, but another choice of orbitals often changes a share by 10 to 60% of itself, and typically moves a centre by 0.1 eV, or by 0.3 for an early metal's d and 0.7 for a metal's p."}, "notes": ["Our DFT code projects the states on free atoms' orbitals, made orthogonal by Löwdin's method, and our own script averages over energy, so counts and shares are approximate.", "A shell's centre is the mean energy of the middle 80% of its filled states, over all its element's atoms, and its marks are the means around their 10% and 90% points. Its count includes its share of the bonds, so a formally empty shell has one too.", "Energies are from the valence-band top, and states are counted down to −17 eV. A shell may have gaps between its marks, so its centre is a mean and needn't be a level. Weight in a distant band can pull a mark far out, and the centre too.", "The shares of the highest filled and the lowest empty state are means over any states that are degenerate with them. Those within 0.3 eV can differ, since a flatter band nearby can outweigh that state.", "The rest of the states lies in shells that aren't named, such as most elements' outer s, or in no orbital, as between the atoms.", "These states are calculated without spin–orbit coupling, which would split Se 4p."], "caution": "The crystal's structure or ground state is in some doubt; see the notes after the results.", "values": {"filled_shells": {"As 4s": {"electrons_per_atom": 1.8, "centre_eV": -10.76, "lower_mark_eV": -15.6, "upper_mark_eV": -3.4}, "As 4p": {"electrons_per_atom": 2.8, "centre_eV": null, "lower_mark_eV": null, "upper_mark_eV": -1.5}, "Se 4p": {"electrons_per_atom": 4.3, "centre_eV": -2.88, "lower_mark_eV": -7.0, "upper_mark_eV": -0.9}, "S 3p": {"electrons_per_atom": 4.4, "centre_eV": -3.34, "lower_mark_eV": -7.4, "upper_mark_eV": -1.2}}, "shares_within_0.3_eV_of_the_valence_band_top_percent": {"As 4p": 32, "Se 4p": 32, "S 3p": 26, "As 4s": 7, "the rest": 2}, "shares_within_0.3_eV_of_the_conduction_band_bottom_percent": {"As 4p": 51, "S 3p": 19, "Se 4p": 12, "As 4s": 6, "the rest": 13}, "shares_of_the_highest_filled_state_percent": {"As 4p": 37, "Se 4p": 30, "S 3p": 23, "As 4s": 8, "the rest": 2}, "shares_of_the_lowest_empty_state_percent": {"As 4p": 51, "S 3p": 17, "Se 4p": 12, "As 4s": 6, "the rest": 13}}, "structure": {"cell": {"a": 9.996, "b": 11.161, "c": 8.758, "beta": 109.2}, "sites": [["As", "8f", 0.1029, 0.0693, 0.1504], ["As", "8f", 0.1064, 0.4435, 0.4834], ["Se", "8f", 0.1782, 0.3725, 0.9019], ["S", "4e", 0, 0.3389, 0.25], ["S", "8f", 0.0788, 0.1266, 0.5742]], "relaxed_in": "r²SCAN+rVV10", "starting_structure": "a calculated one from the Alexandria database"}, "ground_state": {"method": "r²SCAN+rVV10", "program": "our DFT code", "energy_above_hull_meV_per_atom": 93, "magnetic_order": "none"}, "notes_on_the_results": {"notes": ["Part of As 4p lies far down, among the s bands, which pull its lower mark down to −11.7 eV, and can pull its centre too, which comes out at −4.52 eV, so neither is given as a value.", "The remaining notes are on the crystal's structure and ground state.", "At its size, the gap in r²SCAN+rVV10 is typically 20 to 40% too narrow, by our tests, and can be under half the real one."]}, "run_times": {"this_property": ["Our DFT code, r²SCAN+rVV10 single point with density of states (18 atoms, 4×4×4 k-mesh, 448-point k-mesh for the density of states): 62 s on 16 vCPUs (AMD EPYC)."]}}